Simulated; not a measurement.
{"formula": "Cu2FeGeS4", "space_group": "Pmn2_1", "property": "electric field gradients and quadrupole couplings", "method": {"name": "r²SCAN", "program": "dft", "known_error": "In our tests on 74 crystals, none a known magnet or with a U, 83 quadrupole couplings lay typically 10% from the measured ones, but small ones can be far off, and in four salts with nearly degenerate d orbitals Fe's Mössbauer splittings were mostly 1.6 to 3 times too large."}, "notes": ["The gradients are for atoms at rest. Vzz is the tensor's principal value of largest size. A coupling is the size of eQVzz/h, for the isotope's tabulated quadrupole moment Q (Stone, IAEA, INDC(NDS)-0833, 2021). A site's number counts its element's sites in the structure's order.", "The gradients are those of the magnetic state, whose order, uneven filling of the orbitals or slight distortion can give a site a gradient or an asymmetry that the structure's symmetry forbids. Where it makes a site's atoms differ, the largest is given. An NQR line leaves out the hyperfine field of that order, which would split it.", "The remaining notes are on the crystal's structure and ground state.", "r²SCAN can choose the wrong magnetic order, or give one to a crystal that really has none."], "caution": "The crystal's structure or ground state is in some doubt; see the notes after the results.", "values": {"sites": {"Cu": {"Vzz_1e21_V_per_m2": -1.39, "asymmetry": 0.51, "isotope": "63Cu", "quadrupole_coupling_size_MHz": 7.39, "highest_NQR_line_MHz": 3.85}, "Fe": {"Vzz_1e21_V_per_m2": -12.5, "asymmetry": 0.23}, "Ge": {"Vzz_1e21_V_per_m2": 0.47, "asymmetry": 0.37, "isotope": "73Ge", "quadrupole_coupling_size_MHz": 2.23, "highest_NQR_line_MHz": 0.367}, "S1": {"Vzz_1e21_V_per_m2": 12.2, "asymmetry": 0.06, "isotope": "33S", "quadrupole_coupling_size_MHz": 20.5, "highest_NQR_line_MHz": 10.3}, "S2": {"Vzz_1e21_V_per_m2": 12.7, "asymmetry": 0.02, "isotope": "33S", "quadrupole_coupling_size_MHz": 21.3, "highest_NQR_line_MHz": 10.7}, "S3": {"Vzz_1e21_V_per_m2": 11.8, "asymmetry": 0.03, "isotope": "33S", "quadrupole_coupling_size_MHz": 19.8, "highest_NQR_line_MHz": 9.88}}}, "structure": {"cell": {"a": 7.473, "b": 6.416, "c": 6.164}, "sites": [["Cu", "4b", 0.2492, 0.1719, 0], ["Fe", "2a", 0, 0.3385, 0.4906], ["Ge", "2a", 0, 0.6688, 0.993], ["S", "2a", 0, 0.3386, 0.8689], ["S", "2a", 0, 0.6736, 0.3602], ["S", "4b", 0.2541, 0.1636, 0.37]], "relaxed_in": "r²SCAN", "starting_structure": "a calculated one from the Open Quantum Materials Database"}, "ground_state": {"method": "r²SCAN", "program": "dft", "energy_above_hull_meV_per_atom": 9, "magnetic_order": "antiferromagnetic"}, "notes_on_the_results": {"notes": ["By Löwdin's projections, Cu's d orbitals hold 9.78 electrons, and dxy + dx²−y² − (dxz + dyz)/2 − dz² is −0.01, with z along the axis of Vzz. These counts move charge from anions to cations, so they compare only between sites with like neighbours, and to about 0.03 electron. A positive imbalance makes Vzz more positive, but uneven p orbitals, which aren't counted, often outweigh it.", "The remaining notes are on the crystal's structure and ground state.", "The crystal lies 9 meV per atom above another structure of this formula, a measured one (COD 9012061) in space group I-42m.", "Without a U, the gap in r²SCAN of a compound with moments on an open d shell can be several times too narrow."]}, "run_times": {"this_property": ["r²SCAN single point with electric field gradients (32 atoms, 75 k-points, spin-polarised): 78 s on 16 vCPUs (AMD EPYC).", "r²SCAN single point (32 atoms, 75 k-points, spin-polarised): 1.7 min on 16 vCPUs (AMD EPYC).", "Together these used 48 vCPU-minutes."]}}